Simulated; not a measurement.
{"series": "on hydroxylated α-Al₂O₃(0001), with 15.3 bridging OH per nm²: first MMe₃ binds at O–H and loses Me as CH₄; then H₂O replaces the grafted group's Me with OH, releasing CH₄ (twice); and in this step the grafted group loses OH as H₂O to another O–H", "what_changes": "the central atom M", "about": "These values are gathered from the members' own records, and the series may have further members that aren't given here. A pair of members is compared in the methods that have both. The methods disagree on it if two put it in opposite orders, each by more than any stated margin, and it's otherwise too close to tell if one is within that margin. Signs are counted likewise. A percentage is null where the mean size is within the margin. Agreement between methods doesn't show that they're right.", "quantities": [{"quantity": "the barrier from the lowest earlier minimum on the surface to the saddle, in eV", "methods_and_checks": ["Plane-wave PAW DFT on slabs in VASP 6.6.1, with no zero-point terms. A learned potential proposed the structures, r²SCAN+rVV10 converged them, and any other method is a single point on those. This sort of step hasn't been checked against measurements. Where 17 of our saddles' energies from the gas were set against experiments, mostly for small molecules on silicon and metals, r²SCAN+rVV10 was off by 0.38 eV on average (70% of their mean size), and too low in 16. On the same structures the error was 0.30 eV (55%) in rev-vdW-DF2, 0.28 eV (51%) in RPBE. These checks, and any counts of repeated searches, are from calculations in our DFT code, another code. On our DFT code's structures for 81 cases, VASP's barriers and energies differed from that code's by a mean 0.016 eV in r²SCAN+rVV10 (1.4% of their mean size), by 0.009 eV or less in HSE06-D3(BJ) and RPBE (under 1%), and by 0.031 eV in rev-vdW-DF2 (3%). In the 38 quickest of 64 cases that were repeated whole, r²SCAN+rVV10's values differed by a median 0.013 eV (1%). But three of those searches ended with another path or site, and had values up to fourfold, or 1.5 eV, apart. RPBE has no dispersion term, so can put a state that dispersion binds, as it does a large adsorbed molecule, far too high. The methods' agreement is therefore also counted without it."], "members": [{"member": "Al", "note": "Its own record lists a doubt. Its largest rise ends at a product far above its lowest.", "r²SCAN+rVV10": 0.74, "HSE06-D3(BJ)": 0.77, "rev-vdW-DF2": 0.71, "RPBE": 0.75}, {"member": "Ga", "note": "Its own record lists a doubt. Its largest rise ends at a product far above its lowest.", "r²SCAN+rVV10": 0.8, "HSE06-D3(BJ)": 0.84, "rev-vdW-DF2": 0.78, "RPBE": 0.87}, {"member": "In", "r²SCAN+rVV10": 0.75, "HSE06-D3(BJ)": 0.78, "rev-vdW-DF2": 0.72, "RPBE": 0.77}], "agreement": {"margin": 0.03, "all methods but RPBE": {"on_each_member's_sign": {"agree": 3, "disagree": 0}, "on_each_pair's_order": {"agree": 2, "disagree": 0, "too_close_to_tell": 1}}, "all methods": {"on_each_member's_sign": {"agree": 3, "disagree": 0}, "on_each_pair's_order": {"agree": 2, "disagree": 0, "too_close_to_tell": 1}}, "HSE06-D3(BJ) against r²SCAN+rVV10": {"on_each_member's_sign": {"agree": 3, "disagree": 0}, "on_each_pair's_order": {"agree": 2, "disagree": 0, "too_close_to_tell": 1}, "mean_difference": 0.0333, "mean_absolute_difference_as_percent_of_the_mean_size": 4.4, "mean_absolute_difference_in_changes_between_members_as_percent_of_their_mean_size": 16.7}, "rev-vdW-DF2 against r²SCAN+rVV10": {"on_each_member's_sign": {"agree": 3, "disagree": 0}, "on_each_pair's_order": {"agree": 2, "disagree": 0, "too_close_to_tell": 1}, "mean_difference": -0.0267, "mean_absolute_difference_as_percent_of_the_mean_size": 3.5, "mean_absolute_difference_in_changes_between_members_as_percent_of_their_mean_size": 16.7}, "RPBE against r²SCAN+rVV10": {"on_each_member's_sign": {"agree": 3, "disagree": 0}, "on_each_pair's_order": {"agree": 2, "disagree": 0, "too_close_to_tell": 1}, "mean_difference": 0.0333, "mean_absolute_difference_as_percent_of_the_mean_size": 4.4, "mean_absolute_difference_in_changes_between_members_as_percent_of_their_mean_size": 100.0}}}, {"quantity": "the largest rise on the whole way from the reactants to the products, any desorption included, in eV", "methods_and_checks": ["Plane-wave PAW DFT on slabs in VASP 6.6.1, with no zero-point terms. A learned potential proposed the structures, r²SCAN+rVV10 converged them, and any other method is a single point on those. This sort of step hasn't been checked against measurements. Where 17 of our saddles' energies from the gas were set against experiments, mostly for small molecules on silicon and metals, r²SCAN+rVV10 was off by 0.38 eV on average (70% of their mean size), and too low in 16. On the same structures the error was 0.30 eV (55%) in rev-vdW-DF2, 0.28 eV (51%) in RPBE. These checks, and any counts of repeated searches, are from calculations in our DFT code, another code. On our DFT code's structures for 81 cases, VASP's barriers and energies differed from that code's by a mean 0.016 eV in r²SCAN+rVV10 (1.4% of their mean size), by 0.009 eV or less in HSE06-D3(BJ) and RPBE (under 1%), and by 0.031 eV in rev-vdW-DF2 (3%). In the 38 quickest of 64 cases that were repeated whole, r²SCAN+rVV10's values differed by a median 0.013 eV (1%). But three of those searches ended with another path or site, and had values up to fourfold, or 1.5 eV, apart. RPBE has no dispersion term, so can put a state that dispersion binds, as it does a large adsorbed molecule, far too high. The methods' agreement is therefore also counted without it."], "members": [{"member": "Al", "note": "Its own record lists a doubt. Its largest rise ends at a product far above its lowest.", "r²SCAN+rVV10": 1.03, "HSE06-D3(BJ)": 0.92, "rev-vdW-DF2": 0.89, "RPBE": 0.75}, {"member": "Ga", "note": "Its own record lists a doubt. Its largest rise ends at a product far above its lowest.", "r²SCAN+rVV10": 1.27, "HSE06-D3(BJ)": 1.14, "rev-vdW-DF2": 1.12, "RPBE": 0.87}, {"member": "In", "r²SCAN+rVV10": 1.43, "HSE06-D3(BJ)": 1.32, "rev-vdW-DF2": 1.25, "RPBE": 0.84}], "agreement": {"margin": 0.03, "all methods but RPBE": {"on_each_member's_sign": {"agree": 3, "disagree": 0}, "on_each_pair's_order": {"agree": 3, "disagree": 0}}, "all methods": {"on_each_member's_sign": {"agree": 3, "disagree": 0}, "on_each_pair's_order": {"agree": 2, "disagree": 0, "too_close_to_tell": 1}}, "HSE06-D3(BJ) against r²SCAN+rVV10": {"on_each_member's_sign": {"agree": 3, "disagree": 0}, "on_each_pair's_order": {"agree": 3, "disagree": 0}, "mean_difference": -0.117, "mean_absolute_difference_as_percent_of_the_mean_size": 9.4, "mean_absolute_difference_in_changes_between_members_as_percent_of_their_mean_size": 5.0}, "rev-vdW-DF2 against r²SCAN+rVV10": {"on_each_member's_sign": {"agree": 3, "disagree": 0}, "on_each_pair's_order": {"agree": 3, "disagree": 0}, "mean_difference": -0.157, "mean_absolute_difference_as_percent_of_the_mean_size": 12.6, "mean_absolute_difference_in_changes_between_members_as_percent_of_their_mean_size": 10.0}, "RPBE against r²SCAN+rVV10": {"on_each_member's_sign": {"agree": 3, "disagree": 0}, "on_each_pair's_order": {"agree": 2, "disagree": 0, "too_close_to_tell": 1}, "mean_difference": -0.423, "mean_absolute_difference_as_percent_of_the_mean_size": 34.0, "mean_absolute_difference_in_changes_between_members_as_percent_of_their_mean_size": 77.5}}}, {"quantity": "the reaction energy, in eV", "methods_and_checks": ["Plane-wave PAW DFT on slabs in VASP 6.6.1, with no zero-point terms. A learned potential proposed the structures, r²SCAN+rVV10 converged them, and any other method is a single point on those. This sort of step hasn't been checked against measurements. Where 17 of our saddles' energies from the gas were set against experiments, mostly for small molecules on silicon and metals, r²SCAN+rVV10 was off by 0.38 eV on average (70% of their mean size), and too low in 16. On the same structures the error was 0.30 eV (55%) in rev-vdW-DF2, 0.28 eV (51%) in RPBE. These checks, and any counts of repeated searches, are from calculations in our DFT code, another code. On our DFT code's structures for 81 cases, VASP's barriers and energies differed from that code's by a mean 0.016 eV in r²SCAN+rVV10 (1.4% of their mean size), by 0.009 eV or less in HSE06-D3(BJ) and RPBE (under 1%), and by 0.031 eV in rev-vdW-DF2 (3%). In the 38 quickest of 64 cases that were repeated whole, r²SCAN+rVV10's values differed by a median 0.013 eV (1%). But three of those searches ended with another path or site, and had values up to fourfold, or 1.5 eV, apart. RPBE has no dispersion term, so can put a state that dispersion binds, as it does a large adsorbed molecule, far too high. The methods' agreement is therefore also counted without it."], "members": [{"member": "Al", "note": "Its own record lists a doubt. Its largest rise ends at a product far above its lowest.", "r²SCAN+rVV10": 0.29, "HSE06-D3(BJ)": 0.21, "rev-vdW-DF2": 0.25, "RPBE": -0.1}, {"member": "Ga", "note": "Its own record lists a doubt. Its largest rise ends at a product far above its lowest.", "r²SCAN+rVV10": 0.36, "HSE06-D3(BJ)": 0.27, "rev-vdW-DF2": 0.36, "RPBE": 0.05}, {"member": "In", "r²SCAN+rVV10": 0.99, "HSE06-D3(BJ)": 0.85, "rev-vdW-DF2": 1.0, "RPBE": 0.77}], "agreement": {"margin": 0.03, "all methods but RPBE": {"on_each_member's_sign": {"agree": 3, "disagree": 0}, "on_each_pair's_order": {"agree": 3, "disagree": 0}}, "all methods": {"on_each_member's_sign": {"agree": 2, "disagree": 1}, "on_each_pair's_order": {"agree": 3, "disagree": 0}}, "HSE06-D3(BJ) against r²SCAN+rVV10": {"on_each_member's_sign": {"agree": 3, "disagree": 0}, "on_each_pair's_order": {"agree": 3, "disagree": 0}, "mean_difference": -0.103, "mean_absolute_difference_as_percent_of_the_mean_size": 18.9, "mean_absolute_difference_in_changes_between_members_as_percent_of_their_mean_size": 8.6}, "rev-vdW-DF2 against r²SCAN+rVV10": {"on_each_member's_sign": {"agree": 3, "disagree": 0}, "on_each_pair's_order": {"agree": 3, "disagree": 0}, "mean_difference": -0.01, "mean_absolute_difference_as_percent_of_the_mean_size": 3.0, "mean_absolute_difference_in_changes_between_members_as_percent_of_their_mean_size": 7.1}, "RPBE against r²SCAN+rVV10": {"on_each_member's_sign": {"agree": 2, "disagree": 1}, "on_each_pair's_order": {"agree": 3, "disagree": 0}, "mean_difference": -0.307, "mean_absolute_difference_as_percent_of_the_mean_size": 56.1, "mean_absolute_difference_in_changes_between_members_as_percent_of_their_mean_size": 24.3}}}]}